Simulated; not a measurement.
{"formula": "Ni5Pd", "space_group": "Pmmn", "property": "orbital make-up of the electronic states", "method": {"name": "r²SCAN, with Löwdin's projections of the states", "program": "our DFT code", "known_error": "In our tests on 61 crystals, our DFT code and VASP agreed within 0.05 eV on a centre and 1 point on a share nine times in ten, but another choice of orbitals often changes a share by 10 to 60% of itself, and typically moves a centre by 0.1 eV, or by 0.3 for an early metal's d and 0.7 for a metal's p."}, "notes": ["Our DFT code projects the states on free atoms' orbitals, made orthogonal by Löwdin's method, and our own script averages over energy, so counts and shares are approximate.", "A shell's centre is the mean energy of the middle 80% of its filled states, over all its element's atoms, and its marks are the means around their 10% and 90% points. Its count includes its share of the bonds, so a formally empty shell has one too.", "Energies are from the Fermi level, and states are counted down to −12 eV. A shell may have gaps between its marks, so its centre is a mean and needn't be a level. Weight in a distant band can pull a mark far out, and the centre too.", "Densities of states are of both spins, and are converged to about 5%, except beside narrow peaks and in dips. Those at the Fermi level are averaged over about 0.1 eV, so beside a steep edge they take in its tail.", "The rest of the states lies in shells that aren't named, such as most elements' outer s, or in no orbital, as between the atoms. Most metals' empty p shells aren't projected on, so their neighbours' counts and shares take in part of that weight.", "The remaining notes are on the crystal's structure and ground state.", "r²SCAN can give a metal moments that are too large, or that the real one lacks, and can choose the wrong order."], "values": {"filled_shells": {"Ni 3d": {"electrons_per_atom": 8.8, "centre_eV": -2.28, "lower_mark_eV": -4.3, "upper_mark_eV": -0.8}, "Pd 4d": {"electrons_per_atom": 9.3, "centre_eV": -3.8, "lower_mark_eV": -5.5, "upper_mark_eV": -1.2}}, "states_at_the_fermi_level_per_eV_per_atom": 1.21, "mean_states_per_eV_per_atom_in_ranges_from_the_fermi_level": {"−1.5 to 0 eV": 1.7, "−0.3 to 0 eV": 0.99, "0 to 0.3 eV": 1.5, "0 to 1.5 eV": 0.67}, "shares_at_the_fermi_level_percent": {"Ni 3d": 86, "Pd 4d": 7, "the rest": 7}, "states_at_the_fermi_level_per_eV_per_atom_of_its_element": {"Ni 3d": 1.25, "Pd 4d": 0.49}}, "structure": {"origin_choice": 2, "cell": {"a": 3.545, "b": 7.578, "c": 5.07}, "sites": [["Ni", "2a", 0.25, 0.25, 0.1237], ["Ni", "4e", 0.25, 0.5776, 0.118], ["Ni", "4e", 0.25, 0.5839, 0.6352], ["Pd", "2a", 0.25, 0.25, 0.6252]], "relaxed_in": "r²SCAN", "starting_structure": "a calculated one from the Alexandria database"}, "ground_state": {"method": "r²SCAN", "program": "our DFT code", "energy_above_hull_meV_per_atom": 36, "magnetic_order": "ferromagnetic"}, "notes_on_the_results": {"notes": ["Within 1.5 eV of the Fermi level the density of states, per eV and atom and averaged over about 0.1 eV, is highest (3.08) at −1.20 eV. Within 1.5 eV of the Fermi level it is lowest (0.27) at +1.05 eV."]}, "run_times": {"this_property": ["Our DFT code, r²SCAN single point with density of states (12 atoms, 350 k-points, 2,223-point k-mesh for the density of states, spin-polarised): 1.8 min on 16 vCPUs (AMD EPYC)."]}}